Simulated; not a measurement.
{"formula": "Zn2Ni9O13", "space_group": "C2/m", "property": "relaxed structure and formation energy", "method": {"name": "r²SCAN+U (U = 2.4 eV on Ni)", "program": "dft", "known_error": "On oxides and halides with a U in our tests, it missed measured formation enthalpies by 0.03 eV per atom and volumes by 1% on average. Its competing phases and elements may have used any of our builds. Put on one zero, their energies agreed within 0.13 meV per atom in nine of ten, but about one magnetic run in fifty ended in another state."}, "notes": ["A learned potential took the relaxation's first steps, and DFT finished it. No distortion of lower symmetry was looked for, except any that an order of spins or orbitals brings, so the crystal may be unstable against one.", "The hull is built from a list of measured and predicted phases of these elements, in the same method. Most of those were relaxed by a learned potential and then loosely by DFT, which in a few left the potential's cell as it was.", "The energies of the metals with a U, and of O₂, F₂ and Cl₂, each have a shift that is fitted to measured formation enthalpies.", "The states at the Fermi level are averaged over about 0.1 eV.", "A label such as Ni1 counts that element's sites, in the structure's order.", "The formation energy is relative to hcp Zn, Ni's fitted energy and O₂'s fitted energy.", "r²SCAN+U can choose the wrong magnetic order, or give one to a crystal that really has none."], "caution": "Some of these results are doubtful; see the notes after them.", "structure": {"cell": {"a": 9.662, "b": 2.872, "c": 16.217, "beta": 98.6}, "sites": [["Zn", "4i", 0.2821, 0, 0.2683], ["Ni", "2a", 0, 0, 0], ["Ni", "4i", 0.1472, 0, 0.5401], ["Ni", "4i", 0.2519, 0, 0.9181], ["Ni", "4i", 0.4382, 0, 0.6251], ["Ni", "4i", 0.4965, 0, 0.8352], ["O", "2d", 0, 0.5, 0.5], ["O", "4i", 0.0879, 0, 0.6442], ["O", "4i", 0.1085, 0, 0.107], ["O", "4i", 0.1299, 0, 0.8086], ["O", "4i", 0.2063, 0, 0.4322], ["O", "4i", 0.3633, 0, 0.7304], ["O", "4i", 0.3758, 0, 0.0376]], "relaxed_in": "r²SCAN+U (U = 2.4 eV on Ni)", "before_relaxation": {"source": "a calculated one from the Materials Project", "space_group": "C2/m", "cell": {"a": 9.768, "b": 2.909, "c": 16.42, "beta": 98.96}, "sites": [["Zn", "4i", 0.2838, 0, 0.2709], ["Ni", "2a", 0, 0, 0], ["Ni", "4i", 0.1465, 0, 0.541], ["Ni", "4i", 0.2508, 0, 0.9187], ["Ni", "4i", 0.4363, 0, 0.6236], ["Ni", "4i", 0.4935, 0, 0.8345], ["O", "2d", 0, 0.5, 0.5], ["O", "4i", 0.0839, 0, 0.647], ["O", "4i", 0.1158, 0, 0.1115], ["O", "4i", 0.1266, 0, 0.8107], ["O", "4i", 0.2039, 0, 0.4299], ["O", "4i", 0.3609, 0, 0.729], ["O", "4i", 0.3713, 0, 0.0373]]}}, "values": {"formation_energy_eV_per_atom": -1.136, "energy_above_hull_meV_per_atom": 91, "band_gap_eV": 0.0, "states_at_fermi_level_per_eV_per_atom": 0.18, "unenhanced_sommerfeld_coefficient_mJ_per_K2_per_mol_of_atoms": 0.43, "density_g_per_cm3": 6.47, "volume_Å3_per_atom": 9.27, "magnetic_order": "ferrimagnetic", "kind_of_order_is_decided_in_this_method": false, "net_moment_μB_per_formula_unit": 0.59, "dimensions_of_bonding": 3, "is_polar": false, "nearest_neighbours_Å": {"Ni–O": 1.86, "Zn–O": 2.01}, "neighbours": {"Zn": "6 O (2 at 2.01, 2 at 2.16 and 2 at 2.26 Å) [ZnO₆ trigonal prism]", "Ni1 and Ni2": "6 O at 1.86 to 2.06 Å [NiO₆ octahedron, uneven bonds, angles 85 to 96°]", "Ni3, Ni4 and Ni5": "6 O at 1.95 to 2.24 Å [NiO₆ octahedron, uneven bonds, angles 80 to 102°]", "O1 and O7": "6 Ni at 2.02 to 2.24 Å", "O2": "3 Ni (1 at 1.86 and 2 at 2.03 Å) and 2 Zn at 2.26 Å", "O3 and O5": "5 Ni at 1.89 to 2.12 Å", "O4": "3 Ni (1 at 1.98 and 2 at 2.02 Å) and 2 Zn at 2.16 Å", "O6": "2 Ni at 1.95 and 1.97 Å and 2 Zn at 2.01 Å"}, "shortest_distances_of_other_pairs_Å": {"Zn–Zn": 2.87, "Ni–Ni": 2.87, "Zn–Ni": 2.91}, "lowest_mixture_of_other_formulas": [{"formula": "Ni7O8", "space_group": "Fm-3m", "share_of_atoms": 0.625, "formation_energy_eV_per_atom": -1.166, "structure_is_from": "our own calculations"}, {"formula": "ZnNi2O4", "space_group": "I4_1/a", "share_of_atoms": 0.292, "formation_energy_eV_per_atom": -1.222, "structure_is_from": "the Materials Project"}, {"formula": "ZnO", "space_group": "P6_3mc", "share_of_atoms": 0.083, "formation_energy_eV_per_atom": -1.71, "structure_is_from": "the Materials Project"}], "energy_above_that_mixture_meV_per_atom": 91}, "notes_on_the_results": {"notes": ["Through its 6 O, Zn shares faces with 2 Zn, edges with 2 Ni, and corners with 12 Ni. Through its 6 O, each Ni shares edges with 0 to 1 Zn and 7 to 12 Ni, and corners with 0 to 4 Zn and 4 to 5 Ni (Ni–O–Ni 118 to 180°).", "No other structure of this formula was found to lie lower.", "The magnetic order is undecided, since the runs disagree on how the lowest states rank.", "In its magnetic order, a distortion shifts atoms by up to 0.01 Å, which is averaged out in the structure that is given. Before that averaging, half of Ni5 has 6 O at 1.98 to 2.22 Å and half has 6 O at 1.97 to 2.25 Å.", "Occupations of the d shells' natural orbitals, out of 1 for each spin, with U = 2.4 eV on Ni: Ni1, majority 1.00 × 2, 0.99 × 2, 0.69 and minority 1.00 × 3, 0.32, 0.23; Ni2, majority 1.00 × 3, 0.99, 0.71 and minority 1.00 × 3, 0.31, 0.21; Ni3, majority 1.00 × 3, 0.99, 0.98 and minority 0.99 × 2, 0.98, 0.18, 0.16; Ni4, majority 1.00 × 3, 0.99 × 2 and minority 0.99, 0.98, 0.97, 0.17 × 2. Other sites are left out.", "The electrons with a U may settle in several states, and this is the lowest that a search found in this cell.", "The crystal comes out as a metal with its U, which suits insulators: a U favours moments, and an order of charges or orbitals that would open a gap can be missed."]}, "run_times": {"relaxation_and_ground_state": ["The learned potential PET-OMat, first guess at the structure, which DFT may not use (24 atoms): 12 s on 4 vCPUs (Intel Xeon).", "r²SCAN+U single point, 5 runs (24 atoms, spin-polarised): from 28 s (48 k-points) to 2.4 min (441 k-points) on 4 vCPUs, summing to 4.8 min.", "r²SCAN+U single point, 88 runs: from 8 s (24 atoms, 144 k-points, light settings) to 4.8 min (24 atoms, 600 k-points, spin-polarised) on 16 vCPUs, summing to 75 min.", "r²SCAN+U search for the lowest filling of the orbitals, 2 runs (24 atoms, 15 k-points, spin-polarised, light settings): 43 s to 2.0 min each on 4 vCPUs.", "r²SCAN+U relaxation, 9 runs (spin-polarised): from 57 s (24 atoms, 225 k-points, 6 steps) to 3.8 min (48 atoms, 108 k-points, 8 steps) on 16 vCPUs, summing to 19 min.", "r²SCAN+U single point with band energies (24 atoms, 600 k-points, bands at 291 k-points, spin-polarised): 2.3 min on 16 vCPUs (AMD EPYC).", "Together these used 26 vCPU-hours."]}}